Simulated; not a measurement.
{"formula": "BP", "space_group": "F-43m", "property": "sound speeds, the Debye temperature, and rough estimates of the thermal conductivity", "method": {"name": "Christoffel's equation for sound, starting from the crystal as relaxed in PBE", "program": "dft", "run_in": "PBE", "by_quantity": ["Debye temperature, longitudinal speed of sound, transverse speed of sound: PBE, from the elastic constants"], "in_general": "The elastic constants, from strained cells in the ground state's own method, give the speeds and the Debye temperature. Cahill's model gives the conductivity of a glass, and Slack's formula a rough one for the crystal, with no scattering calculated and the anharmonicity guessed from Poisson's ratio. In our test on 51 measured crystals, with r²SCAN's elastic constants, Slack's was typically off by a factor of 2.6, either way. The ground state's own program gives the stresses. Our own scripts fit the elastic constants to them, and apply the published formulas."}, "structure": {"cell": {"a": 4.549}, "sites": [["B", "4a", 0, 0, 0], ["P", "4c", 0.25, 0.25, 0.25]], "relaxed_in": "PBE", "starting_structure": "a measured one from the Crystallography Open Database"}, "values": {"longitudinal_sound_speed_of_a_polycrystal_in_km/s": 11.32, "shear_sound_speed_of_a_polycrystal_in_km/s": 7.41, "Debye_mean_of_the_sound_speeds_in_km/s": 8.09, "highest_sound_speed_in_any_direction_in_km/s": 11.76, "lowest_sound_speed_in_any_direction_in_km/s": 6.71, "acoustic_impedance_of_a_polycrystal_in_MRayl": 33.4, "Debye_temperature_from_the_elastic_constants_in_K": 1059, "least_lattice_thermal_conductivity_at_300_K_by_Cahill's_model_in_W/(m_K)": 1.64, "lattice_thermal_conductivity_at_300_K_by_Slack's_formula_in_W/(m_K)": 372.4}, "notes_on_the_results": {"notes": ["Sound, from the elastic constants by the DFT code's PBE: in a polycrystal 11.32 km/s lengthwise and 7.41 in shear, from a bulk modulus of 162 GPa, a shear modulus of 162 GPa and a density of 2.95 g/cm³. Its acoustic impedance is 33.4 MRayl.", "The three waves' speeds in km/s are 10.72, 7.91 and 7.91 along a. Over all directions they range from 6.71 to 11.76.", "Debye temperature: 1059 K, from a mean speed of 8.09 km/s, which is over the single crystal's directions and weights the slowest waves most.", "Cahill's model gives 1.64 W/(m K) at 300 K for the conductivity that its lattice would have as a glass, which is roughly the least that it could have.", "Slack's formula gives 370 W/(m K) at 300 K, for 2 atoms in the primitive cell and a Grüneisen parameter of 1.04, which is only guessed from Poisson's ratio, 0.13. No scattering of phonons was calculated."]}, "run_times": {"this_calculation": ["PBE relaxation in a fixed cell for the elastic constants, 2 runs (2 atoms, 9×9×9 k-mesh, 3 steps): 2 s each on 4 vCPUs (Intel Xeon)."]}}